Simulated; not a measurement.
{"formula": "CuSbTe2", "space_group": "Pnma", "property": "refractive index and optical absorption", "method": {"name": "r²SCAN+rVV10 by independent particles, moved to HSE06's gap, without excitons, local fields, phonons or spin–orbit coupling", "program": "dft", "known_error": "In our tests on 54 crystals with direct gaps over 1.2 eV, it missed the refractive index measured below the gap by 3% on average, while Abbe numbers were about a quarter too high, and absorption near the edge was often only half the measured."}, "notes": ["Local fields would lower the index and the absorption most for light polarised perpendicular to its layers. In our tests on four layered semiconductors, that index less the one within the layers was 0.2 to 0.6 too high, so a large birefringence may be half the real one, and a small one many times too small or of the wrong sign. If p, d or f levels of Sb and Te form a band edge, spin–orbit coupling mixes them, which can brighten a weak or forbidden transition, though not one that parity forbids.", "The onsets share the error of HSE06's gap. In our tests on 80 compounds of Cu or Ag, HSE06 missed the measured gap by 0.35 eV on average, and was usually too narrow.", "Coordinates of k are in the reciprocal axes of the conventional cell.", "The remaining notes are on the crystal's structure and ground state.", "r²SCAN+rVV10 puts Cu's and Ag's filled d levels too high, so such a compound's gap is typically 0.6 to 1.1 eV too narrow, and can close."], "caution": "Some of these results are doubtful; see the notes after them.", "values": {"refractive_index_at_long_wavelengths": 4.31, "electronic_permittivity": 18.6, "refractive_index_at_589_nm": 4.84, "refractive_index_at_589_nm_by_polarisation": {"along a": 4.69, "along b": 4.82, "along c": 5.15}, "birefringence_at_long_wavelengths": 0.735, "birefringence_at_589_nm": 0.466, "abbe_number": null, "onset_of_direct_absorption_at_1_per_μm_eV": 1.08, "onset_above_band_gap_eV": 0.32, "onset_of_direct_absorption_at_10_per_μm_eV": 1.3, "direct_absorption_at_589_nm_per_μm": 56, "efficiency_of_an_ideal_solar_cell_0.5_μm_thick_by_direct_absorption_percent": 19.6}, "structure": {"cell": {"a": 6.811, "b": 4.259, "c": 15.766}, "sites": [["Cu", "4c", 0.2373, 0.25, 0.1723], ["Sb", "4c", 0.2788, 0.25, 0.9442], ["Te", "4c", 0.1106, 0.25, 0.3253], ["Te", "4c", 0.3765, 0.25, 0.5979]], "relaxed_in": "r²SCAN+rVV10", "starting_structure": "a calculated one from the Alexandria database"}, "ground_state": {"method": "r²SCAN+rVV10", "program": "dft", "energy_above_hull_meV_per_atom": 22, "magnetic_order": "none"}, "notes_on_the_results": {"notes": ["Every transition is moved up by 0.35 eV, which makes the least direct gap 1.06 eV, as in HSE06. The band gap in HSE06 is 0.76 eV, and without phonons nothing is absorbed between the two.", "The transition across r²SCAN+rVV10's least direct gap, at a point near k = (0.25, 0, 0), is weak: its Kane energy 2|p|²/m is 0.11 eV, as a mean over polarisations (0.33 along a, 0.00 along b and 0.00 along c). The first transition at that point whose mean Kane energy is 1 eV or more lies 0.14 eV higher.", "The polarisations' onsets lie close together: their spread, from where one reaches 1 per μm to where all do, is 0.07 eV.", "Up to 8 eV, the mean ε₂, smoothed by 0.1 eV, has a peak of 24 at 2.6 eV.", "Light of 589 nm lies above the direct gap, so the index there is the real part of a complex one, which we haven't tested and which can change fast with the wavelength. The mean index doesn't rise from 656 nm to 486, where it is 5.23 and 4.23, so it has no Abbe number.", "Sunlight (AM1.5G) offers 56.7 mA/cm² above the band gap of 0.76 eV, of which a film 500 nm thick on a mirror, with no reflection at its front, absorbs 44.6 by direct transitions. With only the radiative loss of a perfect absorber with that gap, a film's efficiency would be 19.6%.", "Spin–orbit coupling, which is left out, narrows the least direct gap by 0.23 eV, and may move the onsets by as much. A solar cell's efficiency could be far from this one.", "The remaining notes are on the crystal's structure and ground state.", "Learned potentials relaxed some other structures of this formula and put them higher, and DFT didn't calculate them, so one may still be lower."]}, "run_times": {"this_property": ["HSE06 single point with band energies (16 atoms, 32 k-points, bands at 9 k-points): 37 s on 32 vCPUs (AMD EPYC).", "HSE06 single point (16 atoms, 32 k-points): 23 s on 32 vCPUs (AMD EPYC).", "r²SCAN+rVV10 single point with independent-particle optics (16 atoms, 80 k-points, 213 bands, k·p interpolation between the k-points): 2.0 min on 4 vCPUs (AMD EPYC).", "r²SCAN+rVV10 single point with independent-particle optics (16 atoms, 80 k-points, 1 k-point for the optics, 26 empty bands): 27 s on 16 vCPUs (AMD EPYC).", "Together these used 47 vCPU-minutes."]}}